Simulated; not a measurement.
{"formula": "SrCoB", "space_group": "P4/nmm", "property": "electron–phonon coupling and superconductivity", "method": {"name": "Harmonic phonons and their coupling to the electrons by linear response in r²SCAN, without spin–orbit coupling, and then the isotropic Eliashberg equations, with an assumed μ* of 0.13, the conventional value (arXiv:cond-mat/9604124), which we take at the phonons' root mean square energy", "program": "dft", "known_error": "In our tests on 39 superconductors it gave 0.3 to 5.5 times the measured transition temperature, and typically 1.3 times, on 20 its λ was typically 1.5 times the value inferred from experiment, and a few metals that hardly superconduct, or don't, got transitions of up to 12 K."}, "notes": ["The mesh of phonons stands for a supercell 14 Å wide. The electrons' smearing of 0.4 eV, with which the phonons were calculated, can hide a weak charge-density wave. For the sums over the Fermi surface, the phonons and their coupling were interpolated onto a much denser mesh.", "A transition temperature of zero means that none was found down to 0.1 K.", "The remaining notes are on the crystal's structure and ground state.", "r²SCAN puts the magnetic metals Cr, Fe and Co too low in energy beside many of their compounds, so one that has been made can seem unstable, most of all where that element is among its competing phases."], "caution": "Some of these results are doubtful; see the notes after them.", "structure": {"origin_choice": 2, "cell": {"a": 3.618, "c": 8.784}, "sites": [["Sr", "2c", 0.25, 0.25, 0.2866], ["Co", "2a", 0.75, 0.25, 0], ["B", "2c", 0.25, 0.25, 0.9104]], "relaxed_in": "r²SCAN+rVV10", "starting_structure": "a calculated one, made by putting other elements into a structure from the Materials Project or the Crystallography Open Database and relaxing it with the learned potential PET-OMat"}, "values": {"electron_phonon_coupling_lambda": 0.07, "lambda_by_the_element_that_moves": {"Sr": 0.03, "Co": 0.02, "B": 0.02}, "three_lowest_branches_share_of_lambda_percent": 19, "most_strongly_coupled_share_of_the_zone_that_gives_half_of_lambda_percent": 29, "superconducting_temperature_K": 0.0, "superconducting_temperature_at_other_mu_star_K": {"0.10": 0, "0.16": 0}, "superconducting_temperature_anisotropic_K": 0.0, "sommerfeld_coefficient_with_phonon_enhancement_mJ_per_K2_per_mol_of_formula_units": 1.3, "states_of_both_spins_at_fermi_level_per_eV_per_atom": 0.17, "plasma_energy_eV": 1.9, "root_mean_square_fermi_speed_1e6_m_per_s": 0.39, "coupling_weighted_logarithmic_mean_phonon_energy_meV": 25, "coupling_weighted_root_mean_square_phonon_energy_meV": 38, "lambda_times_mean_square_phonon_energy_meV2": 100, "phonon_energy_below_which_half_of_lambda_lies_meV": 24, "highest_phonon_energy_meV": 81}, "ground_state": {"method": "r²SCAN+rVV10", "program": "dft", "energy_above_hull_meV_per_atom": 14, "magnetic_order": "none"}, "notes_on_the_results": {"notes": ["The values aren't for the structure given, but for the one to which it relaxes again in r²SCAN without dispersion forces, where its volume is 1.2% larger.", "The density of states is averaged over much less than 0.1 eV, and a mean over that range differs from it.", "With an eighth of the points on the mesh for the Fermi surface, λ comes out 2% higher. The full mesh's density of states is within 3% of the converged one. The phonons' own mesh wasn't refined. At q = (0, 0, 0.5), q = (0.5, 0, 0.5) and q = (0.5, 0.5, 0.5) in the reciprocal axes of the cell that is given, where a distortion would double the primitive cell, the phonons are merely interpolated, so an instability there could be missed."]}, "run_times": {"this_property": ["r²SCAN single point (6 atoms, 100 k-points): 6 s on 4 vCPUs (Intel Xeon).", "r²SCAN relaxation (6 atoms, 300 k-points, 5 steps): 13 s on 4 vCPUs (Intel Xeon).", "r²SCAN relaxation (6 atoms, 768 k-points, 3 steps): 6 s on 16 vCPUs (Intel Xeon).", "r²SCAN DFPT electron–phonon coupling with its ground state, Boltzmann resistivity and Eliashberg equations (6 atoms, 128 k-points, 16-point q-mesh, 3,456-point fine k- and q-mesh): 32 min on 16 vCPUs (Intel Xeon).", "Together these used 8.7 vCPU-hours."]}}